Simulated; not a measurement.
{"formula": "KCuO2", "space_group": "Cmcm", "property": "Seebeck coefficient against doping and temperature", "of": {"carriers": "holes"}, "method": {"name": "Boltzmann equation at a constant relaxation time, on HSE06's bands with spin–orbit coupling, as our own script fitted them to its levels and r²SCAN's", "program": "The DFT code and BoltzTraP2 26.3.1", "known_error": "In our only tests with gaps over 1 eV in r²SCAN, on three oxides and TiCoSb, whose gaps reach 2.2 eV, it fell short of all 14 measured coefficients, typically by a third."}, "notes": ["BoltzTraP2 interpolated the bands from 272 k-points that symmetry leaves distinct, and misses further points near the edges by about 1 meV.", "Each mass is that of one parabolic band with as many holes and the same conductivity or Seebeck coefficient.", "While one sign of carrier conducts, the coefficient depends on how the relaxation time changes with energy, and not on its length. The second set of values has scattering in proportion to the density of states, which in doped crystals missed measurements by more, nearly always falling short, and sometimes had the wrong sign.", "Doping only moves the Fermi level in the static crystal's bands, which is crude at 10²¹ per cm³. Phonon drag and polarons are left out, and whether the crystal can be so doped or so heated isn't calculated.", "The remaining notes are on the crystal's structure and ground state.", "In our tests on oxides and fluorides of Cu or Ag that is beyond divalent, the gap in r²SCAN was typically 45 to 65% narrower than HSE06's, which may itself be too wide."], "caution": "Some of these results are doubtful; see the notes after them.", "structure": {"cell": {"a": 4.419, "b": 11.592, "c": 5.393}, "sites": [["K", "4c", 0, 0.1981, 0.25], ["Cu", "4c", 0, 0.4977, 0.25], ["O", "8f", 0, 0.3949, -0.0044]], "relaxed_in": "r²SCAN", "starting_structure": "a measured one from the Crystallography Open Database"}, "values": {"net_doping_per_cm3": [1e+18, 1e+19, 1e+20, 1e+21], "seebeck_coefficient_microvolt_per_K": {"300 K": [728, 530, 334, 151], "600 K": [806, 608, 410, 216], "900 K": [847, 649, 451, 254]}, "seebeck_coefficient_with_scattering_by_density_of_states_microvolt_per_K": {"300 K": [658, 460, 267, 107], "600 K": [760, 562, 364, 178], "900 K": [814, 616, 418, 225]}, "seebeck_coefficient_by_axis_microvolt_per_K": {"a": {"300 K": [737, 539, 346, 197], "600 K": [854, 656, 458, 264], "900 K": [870, 672, 473, 273]}, "b": {"300 K": [677, 479, 282, 92], "600 K": [736, 538, 339, 139], "900 K": [769, 570, 372, 172]}, "c": {"300 K": [734, 536, 340, 155], "600 K": [810, 611, 413, 218], "900 K": [850, 652, 454, 257]}}, "conductivity_over_relaxation_time_1e18_per_ohm_m_s": {"300 K": [0.0096, 0.096, 0.96, 9.0], "600 K": [0.0079, 0.079, 0.78, 7.5], "900 K": [0.0067, 0.067, 0.66, 6.4]}, "conductivity_over_relaxation_time_by_axis_1e18_per_ohm_m_s": {"a": {"300 K": [0.00079, 0.0079, 0.077, 0.72], "600 K": [0.00088, 0.0088, 0.088, 0.91], "900 K": [0.00088, 0.0088, 0.088, 0.89]}, "b": {"300 K": [0.0032, 0.032, 0.31, 2.2], "600 K": [0.0016, 0.016, 0.16, 1.2], "900 K": [0.00095, 0.0094, 0.093, 0.79]}, "c": {"300 K": [0.025, 0.25, 2.5, 24], "600 K": [0.021, 0.21, 2.1, 20], "900 K": [0.018, 0.18, 1.8, 18]}}, "fermi_level_below_the_valence_band_top_eV": {"300 K": [-0.15, -0.09, -0.03, 0.05], "600 K": [-0.37, -0.25, -0.13, 0.0], "900 K": [-0.6, -0.42, -0.24, -0.05]}, "conductivity_mass_in_electron_masses": {"300 K": [2.9, 2.9, 2.9, 3.1], "600 K": [3.6, 3.6, 3.6, 3.8], "900 K": [4.2, 4.2, 4.2, 4.4]}, "seebeck_mass_in_electron_masses": {"300 K": [6.1, 6.1, 6.2, 6.1], "600 K": [5.6, 5.6, 5.6, 5.5], "900 K": [5.2, 5.2, 5.2, 5.1]}, "highest_power_factor_over_relaxation_time_1e10_W_per_m_K2_s": {"300 K": 20, "600 K": 35, "900 K": 41}, "doping_at_that_power_factor_per_cm3": {"300 K": 9e+20, "600 K": 1e+21, "900 K": 1e+21}, "seebeck_coefficient_at_that_power_factor_microvolt_per_K": {"300 K": 159, "600 K": 216, "900 K": 254}, "gap_of_these_bands_eV": 2.97}, "ground_state": {"method": "r²SCAN", "program": "dft", "energy_above_hull_meV_per_atom": 0, "magnetic_order": "none"}, "notes_on_the_results": {"notes": ["The bands are r²SCAN's, corrected by a fit to HSE06's own levels at 71 k-points. Near the edges the fit misses a point that is left out of it by about 18 meV, on average.", "The bands have a gap of 2.97 eV, against a gap of 1.27 eV in r²SCAN with spin–orbit coupling.", "Within 0.3 eV of their top, the valence bands have maxima at Γ (one valley) and at Γ (one valley, 0.09 eV lower).", "The values without an axis are for grains of all orientations side by side. It can conduct under 5% as well along a and along b as it does at best, so the coefficient there is of little use.", "The highest power factor is sought among the dopings of 10¹⁷ to 10²¹ per cm³ that give the coefficient the carriers' own sign, and leave the Fermi level within 0.5 eV of the gap. At 600 and 900 K it is still rising at one of those limits.", "The remaining notes are on the crystal's structure and ground state.", "Learned potentials relaxed some other structures of this formula and put them higher, and DFT didn't calculate them, so one may still be lower."]}, "run_times": {"this_property": ["r²SCAN+SOC single point with band energies, 4 runs (8 atoms, 72 k-points): from 11 s (bands at 44 k-points) to 19 s (bands at 99 k-points) on 16 vCPUs (AMD EPYC), summing to 58 s.", "r²SCAN+SOC single point with band energies, 2 runs (8 atoms, 72 k-points): 14 s (bands at 12 k-points) and 15 s (bands at 6 k-points) on 4 vCPUs (AMD EPYC).", "Gaussian-process model of a hybrid's correction to the bands, 4 runs: 1 to 2 s each on 4 vCPUs (Intel Xeon), summing to 7 s.", "HSE06+SOC single point with band energies, 3 runs (8 atoms, 36 k-points, light settings): from 36 s to 57 s (both of those: bands at 18 k-points) on 16 vCPUs (AMD EPYC), summing to 2.2 min.", "BoltzTraP2, band interpolation and Boltzmann transport (8 atoms, 9 bands, 272 irreducible k-points): 6 s on 4 vCPUs (Intel Xeon).", "BoltzTraP2, band interpolation and search for valleys (8 atoms, 9 bands, 272 irreducible k-points): 3 s on 4 vCPUs (Intel Xeon).", "Together these used 54 vCPU-minutes."]}}